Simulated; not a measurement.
{"formula": "Mg2CrRh9", "space_group": "P4/mmm", "property": "plasma frequency and Fermi velocity", "method": {"name": "r²SCAN", "program": "The DFT code and BoltzTraP2 26.3.1", "known_error": "In our tests on 28 metals, its plasma frequencies missed the measured ones by 13% in the median and were mostly too high, most of all in the magnets Fe and FeSn, at 1.7 and 2.6 times the measured."}, "notes": ["The sums over the Fermi surface are at 300 K, without spin–orbit coupling. The plasma frequency is Drude's, unscreened. All electrons are taken to have one mean free path λ, which isn't calculated. Correlations that make electrons heavier are left out.", "These are the figures of the magnetic order that is given, and can change much with that order.", "The remaining notes are on the crystal's structure and ground state.", "r²SCAN puts the magnetic metals Cr, Fe and Co too low in energy beside many of their compounds, so one that has been made can seem unstable, most of all where that element is among its competing phases.", "r²SCAN can give a metal moments that are too large, or that the real one lacks, and can choose the wrong order."], "caution": "Some of these results are doubtful; see the notes after them.", "structure": {"cell": {"a": 3.813, "c": 11.533}, "sites": [["Mg", "2g", 0, 0, 0.3324], ["Cr", "1a", 0, 0, 0], ["Rh", "1c", 0.5, 0.5, 0], ["Rh", "2e", 0, 0.5, 0.5], ["Rh", "2h", 0.5, 0.5, 0.3299], ["Rh", "4i", 0, 0.5, 0.1602]], "relaxed_in": "r²SCAN", "starting_structure": "a calculated one from the Alexandria database"}, "values": {"plasma_frequency_eV": 4.14, "rms_fermi_velocity_1e5_m_per_s": 3.19, "resistivity_times_mean_free_path_1e-16_ohm_m2": 10.4, "lowest_plasma_frequency_eV": 3.54, "highest_plasma_frequency_eV": 4.41, "resistivity_times_mean_free_path_along_best_axis_1e-16_ohm_m2": 9.22, "resistivity_times_mean_free_path_along_worst_axis_1e-16_ohm_m2": 13.7}, "ground_state": {"method": "r²SCAN", "program": "dft", "energy_above_hull_meV_per_atom": 42, "magnetic_order": "antiferromagnetic"}, "notes_on_the_results": {"notes": ["The plasma frequency is 4.41 eV in the ab plane and 3.54 along c, with a root mean square of 4.14. On their own k-mesh, these sums have 0.90 states per eV and atom at the Fermi level.", "The resistivity times λ is 9.22 × 10⁻¹⁶ Ω m² in the ab plane and 13.7 along c, with a harmonic mean of 10.4.", "A check of the slopes at some points suggests that the interpolation makes the plasma frequency about 4% too low."]}, "run_times": {"this_property": ["r²SCAN single point with band energies, 132 runs (24 atoms, 294 k-points, spin-polarised): from 41 s to 4.2 min (both of those: bands at 232 k-points) on 16 vCPUs, summing to 4.1 h.", "BoltzTraP2, band interpolation and Boltzmann transport, 6 runs (24 atoms, 48 bands): from 6 s (168 irreducible k-points) to 1.8 min (2,736 irreducible k-points) on 4 vCPUs (AMD EPYC), summing to 2.8 min.", "BoltzTraP2, band interpolation and Boltzmann transport, 2 runs (24 atoms, 48 bands): 5.5 min (7,200 irreducible k-points) and 19 min (14,864 irreducible k-points) on 32 vCPUs (AMD EPYC).", "Together these used 78 vCPU-hours."]}}